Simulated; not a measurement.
{"formula": "Cs3SrCd2F9", "space_group": "P-3m1", "property": "relaxed structure and formation energy", "method": {"name": "r²SCAN", "program": "dft", "known_error": "On oxides and halides in our tests, it missed measured formation enthalpies by 0.07 eV per atom and volumes by 1% on average. Its competing phases and elements may have used any of our builds. Put on one zero, their energies agreed within 0.13 meV per atom in nine of ten, but about one magnetic run in fifty ended in another state."}, "notes": ["A learned potential took the relaxation's first steps, and DFT finished it. No distortion of lower symmetry was looked for, except any that an order of spins or orbitals brings, so the crystal may be unstable against one.", "The hull is built from a list of measured and predicted phases of these elements, in the same method. Most of those were relaxed by a learned potential and then loosely by DFT, which in a few left the potential's cell as it was.", "A label such as Cs1 counts that element's sites, in the structure's order.", "The formation energy is relative to bcc Cs, fcc Sr (ferromagnetic in r²SCAN, unlike the real metal; the moments lower that metal by about 8 meV per Sr atom), hcp Cd and F₂ molecules.", "Our list of phases has no other structure of this formula, so none was compared.", "The gap of a halide in r²SCAN is typically 25 to 35% too narrow, by our tests."], "structure": {"cell": {"a": 6.453, "c": 7.926}, "sites": [["Cs", "1a", 0, 0, 0], ["Cs", "2d", "1/3", "2/3", 0.3266], ["Sr", "1b", 0, 0, 0.5], ["Cd", "2d", "1/3", "2/3", 0.8406], ["F", "3e", 0.5, 0, 0], ["F", "6i", 0.1724, 0.8276, 0.6762]], "relaxed_in": "r²SCAN", "before_relaxation": {"source": "a calculated one from the Alexandria database", "space_group": "P-3m1", "cell": {"a": 6.56, "c": 8.058}, "sites": [["Cs", "1a", 0, 0, 0], ["Cs", "2d", "1/3", "2/3", 0.3253], ["Sr", "1b", 0, 0, 0.5], ["Cd", "2d", "1/3", "2/3", 0.839], ["F", "3e", 0.5, 0, 0], ["F", "6i", 0.1716, 0.8284, 0.6753]]}}, "values": {"formation_energy_eV_per_atom": -3.046, "energy_above_hull_meV_per_atom": 11, "cohesive_energy_eV_per_atom": 3.97, "band_gap_eV": 5.15, "gap_is_direct": true, "least_direct_gap_eV": 5.15, "density_g_per_cm3": 5.12, "volume_Å3_per_atom": 19.06, "magnetic_order": "none", "dimensions_of_bonding": 3, "is_polar": false, "nearest_neighbours_Å": {"Cd–F": 2.22, "Sr–F": 2.38, "Cs–F": 3.19}, "neighbours": {"Cs1": "12 F (6 at 3.21 and 6 at 3.23 Å) [CsF₁₂ cuboctahedron]", "Cs2": "12 F (3 at 3.19, 6 at 3.23 and 3 at 3.30 Å) [CsF₁₂ cuboctahedron]", "Sr": "6 F at 2.38 Å [SrF₆ octahedron]", "Cd": "6 F (3 at 2.22 and 3 at 2.25 Å) [CdF₆ octahedron]", "F1": "2 Cd at 2.25 Å (180° apart) and 4 Cs (2 at 3.19 and 2 at 3.23 Å)", "F2": "1 Cd at 2.22 Å, 1 Sr at 2.38 Å and 4 Cs (1 at 3.21, 2 at 3.23 and 1 at 3.30 Å)"}, "shortest_distances_of_other_pairs_Å": {"Cs–Cd": 3.85, "Cs–Sr": 3.96}, "lowest_mixture_of_other_formulas": [{"formula": "Cs3Cd2F7", "space_group": "I4/mmm", "share_of_atoms": 0.8, "formation_energy_eV_per_atom": -2.761, "structure_is_from": "OQMD"}, {"formula": "SrF2", "space_group": "Fm-3m", "share_of_atoms": 0.2, "formation_energy_eV_per_atom": -4.24, "structure_is_from": "the Materials Project"}], "energy_above_that_mixture_meV_per_atom": 11}, "notes_on_the_results": {"notes": ["Through its 6 F, Sr shares corners with 6 Cd. Through its 6 F, Cd shares corners with 3 Sr and 3 Cd (Cd–F–Cd 180°). That count leaves out Cs.", "No moments survive from a start with parallel spins.", "The band gap is direct, at Γ. The valence bands are as high at K, to within 0.01 eV."]}, "run_times": {"relaxation_and_ground_state": ["The learned potential PET-MAD, first guess at the structure, which DFT may not use (15 atoms): 13 s on 4 vCPUs (AMD EPYC).", "r²SCAN single point, 2 runs (15 atoms): 9 s (36 k-points, spin-polarised) and 11 s (144 k-points) on 4 vCPUs (AMD EPYC).", "r²SCAN relaxation (15 atoms, 36 k-points, 4 steps): 9 s on 4 vCPUs (AMD EPYC).", "r²SCAN single point with band energies (15 atoms, 36 k-points, bands at 52 k-points): 12 s on 16 vCPUs (Intel Xeon).", "r²SCAN single point with band energies (15 atoms, 36 k-points, bands at 22 k-points): 12 s on 4 vCPUs (AMD EPYC).", "Together these used 6.8 vCPU-minutes."]}}